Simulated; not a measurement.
{"formula": "RbB3O5", "space_group": "P2_12_12_1", "property": "electronic permittivity and Born charges", "method": {"name": "HSE06 perturbation theory, with the ions held, on the structure from r²SCAN", "program": "dft", "known_error": "In our tests of HSE06 on 19 crystals without moments, the electronic permittivity was typically 2% from the measured one, and at worst 35% too low."}, "notes": ["The indices and the reflectance, at normal incidence, hold well below the gap and above the vibrations, and the polarisability is by Clausius and Mossotti's relation. A single permittivity is a mean over directions, and the single index and the reflectance follow from the mean electronic permittivity. The principal indices are listed lowest first, and the birefringence is their spread.", "Tensors have x along a and y in the plane of a and b, and a Born tensor is that of the atom at its site's listed position, with a row for each direction of the field. An element's sites are numbered in the structure's order.", "The structure's stability wasn't tested in HSE06.", "The remaining notes are on the crystal's structure and ground state.", "The gap in r²SCAN is typically 20 to 30% too narrow, by our tests."], "structure": {"cell": {"a": 6.226, "b": 8.461, "c": 8.735}, "sites": [["Rb", "4a", 0.134, 0.1566, 0.3964], ["B", "4a", 0.128, 0.21, 0.7974], ["B", "4a", 0.1315, 0.4996, 0.7563], ["B", "4a", 0.2149, 0.3805, 0.0087], ["O", "4a", 0.0909, 0.061, 0.7435], ["O", "4a", 0.1292, 0.3357, 0.6997], ["O", "4a", 0.1736, 0.2298, 0.9515], ["O", "4a", 0.2175, 0.5072, 0.9131], ["O", "4a", 0.2359, 0.3946, 0.1628]], "relaxed_in": "r²SCAN", "starting_structure": "a measured one from the Crystallography Open Database"}, "values": {"electronic_permittivity": 2.29, "refractive_index": 1.51, "principal_refractive_indices": [1.456, 1.543, 1.544], "birefringence": 0.089, "reflectance_below_the_gap": 0.042, "electronic_polarisability_Å3_per_formula_unit": 8.28, "electronic_permittivity_tensor": [[2.12, 0, 0], [0, 2.39, 0], [0, 0, 2.38]], "born_charges_e": [{"site": "Rb", "mean": 1.25, "tensor": [[1.24, 0.06, -0.14], [0.06, 1.27, 0], [-0.13, -0.04, 1.25]]}, {"site": "B1", "mean": 2.1, "tensor": [[1.04, 0.55, 0.39], [0.43, 2.86, 0.18], [0.25, 0.01, 2.39]]}, {"site": "B2", "mean": 2.45, "tensor": [[2.18, -0.03, -0.03], [-0.45, 2.67, -0.3], [0, -0.62, 2.51]]}, {"site": "B3", "mean": 2.1, "tensor": [[0.92, 0.19, 0.61], [0.14, 2.38, 0.08], [0.32, 0.08, 3.0]]}, {"site": "O1", "mean": -1.65, "tensor": [[-1.61, -0.49, -0.14], [-0.67, -2.17, -0.32], [-0.16, -0.36, -1.17]]}, {"site": "O2", "mean": -1.56, "tensor": [[-0.88, -0.15, -0.01], [-0.1, -2.38, 0.19], [0, 0.32, -1.42]]}, {"site": "O3", "mean": -1.48, "tensor": [[-0.81, -0.33, -0.44], [-0.27, -1.7, -0.54], [-0.34, -0.54, -1.92]]}, {"site": "O4", "mean": -1.55, "tensor": [[-0.86, 0.02, -0.34], [0.07, -1.6, 0.47], [-0.25, 0.47, -2.2]]}, {"site": "O5", "mean": -1.66, "tensor": [[-1.21, -0.23, -0.59], [-0.12, -1.33, -0.38], [-0.43, -0.47, -2.45]]}]}, "ground_state": {"method": "r²SCAN", "program": "dft", "energy_above_hull_meV_per_atom": 1, "magnetic_order": "none"}, "run_times": {"this_property": ["HSE06 single point (36 atoms, 8 k-points): 25 s on 16 vCPUs (Intel Xeon).", "HSE06 DFPT permittivity and Born charges with their ground state (36 atoms, 8 k-points, further k-points of its own for the field's response): 1.8 min on 16 vCPUs (AMD EPYC).", "Together these used 35 vCPU-minutes."]}}